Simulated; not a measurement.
{"material": "amorphous SiO₂/largely crystalline HfO₂ with an oxide layer of 75% Al and 25% Ca", "family": "dipole layers between amorphous silica and largely crystalline hafnia", "design": {"dopant": "Ca", "codopant": "Al", "share": 75}, "added_cations_1e14_per_cm2": {"Al": 5.44, "Ca": 1.81}, "method": "Learned potentials made this structure. NEP89 quenched the two films, and PET-MAD relaxed them, and then, with every mass set to 25 u, melted the middle of the stack at 5000 K, held it at 3200 K for 4.5 ps, cooled it to 1400 K in 9 ps and then to 100 K, and relaxed it. r²SCAN at 500 eV (PAW, Γ point, dipole correction) then relaxed it for up to 12 steps, towards 0.12 eV/Å. Atoms tagged 0 stayed where the potentials put them, and those tagged 2 moved as one body. The undoped stacks' and crystalline oxides' values were calculated beforehand in the DFT code, with the same PAW files. A threshold shift is the vacuum step of a blank, which is the same stack with a layer of HfO₂, less this stack's.", "check_against_measurements": "This method missed its check: for six elements, differences between mean shifts were 0.32 V off, where 0.25 was allowed and predicting no change gives 0.44. That supports a large change's direction, and not its size. The other quantities are unchecked. Measured with Al alone, in other stacks: +40 mV for each 10¹⁴/cm² (Suarez-Segovia et al., IEEE Electron Device Letters), and +0.12 V for 0.56 nm of its oxide (Zheng et al., IEEE Transactions on Electron Devices, 2022). No measured shift was compared for Ca.", "limits": "There is no silicon channel, gate metal or fixed charge, and the layer was put at the interface by hand. The potentials have no explicit long-range electrostatics. PET-MAD's energies favour large dipoles more than r²SCAN's do, so it probably exaggerates differences between layers. The slab's free faces can set its gap. The melt's height is fixed by an assumed volume for each oxide, which the added thickness mostly repeats.", "note": "This is one small glass. Its step scatters from glass to glass by 0.6 to 1.2 V, depending on the layer, so only the mean of many is a prediction. A state's shares are as the DFT code divides it among the atoms, and another division would give other shares.", "zero_of_the_shifts": "The blank only adds HfO₂ to HfO₂, which should shift nothing, yet its vacuum step lies 0.26 ± 0.05 V from that of the stack with no layer, for an unknown cause. So the zero of these shifts is unsure by about that much, and those from the blank were mostly more negative than the measured ones. This layer's mean shift is negative from the blank and positive from the stack with no layer, so the calculation doesn't show which way it moves a threshold.", "threshold_shift_of_all_cells_V": {"mean": -0.211, "standard_error": 0.076, "cells": 126, "mean_from_the_stack_with_no_layer": 0.06}, "r2SCAN": {"vacuum_step_hafnia_less_silica_eV": -1.552, "slab_gap_eV": 4.417, "highest_filled_state_shares": {"Si": 0.03, "O": 0.95, "Hf": 0.01, "Al": 0.01, "Ca": 0.0}, "lowest_empty_state_shares": {"Si": 0.0, "O": 0.39, "Hf": 0.6, "Al": 0.0, "Ca": 0.0}, "threshold_shift_V": 0.133, "largest_force_left_eV_per_angstrom": 0.091, "dopants": {"Al": {"effective_coordination_number": 4.02, "oxygen_bond_angstrom": 1.768, "share_of_its_oxygens_on_Si": 0.45, "share_of_its_oxygens_on_Hf": 0.6}, "Ca": {"effective_coordination_number": 4.31, "oxygen_bond_angstrom": 2.376, "share_of_its_oxygens_on_Si": 0.56, "share_of_its_oxygens_on_Hf": 0.56}}, "Si_O_Si_bridges": 42, "oxygens_on_one_Si": 12, "O_O_bonds": 0}, "structure_from_the_learned_potentials": {"cell_angstrom": [10.5, 10.5, 29.0], "elements": "Si O O Si Si Si Si O O Si Si O Si O O O O O O Si O O Si O O O O Si O Si O Si O O O O O O Si O O O Si O Si O Si Si O Si O Si Si O O Si O O O O O O O Si O Si O O O O O O O O O Hf Hf Hf O O O Hf O Hf O Hf O Hf Hf Hf O O O Hf O O Hf Hf O O Hf Hf O O O Hf O O Hf O O Hf O O O O O Hf Hf O O Hf O O Hf O O Hf Hf O O O O O O O O O O O Hf O O O O O Al Al Al Ca O O Al Al O O Ca O O O O O Al", "tags": "0001100000110101011101100110010111110111010011111000110111100100101010101212122222122221221121121121212111221112112121221122122221112112112111221111111111111111111", "positions_angstrom": [[0.76, 0.581, 6.149], [4.452, 4.374, 8.315], [8.65, 3.185, 7.038], [3.611, 3.477, 12.273], [9.353, 4.845, 10.774], [4.683, 7.5, 6.848], [5.706, 1.906, 6.241], [0.191, 9.733, 6.855], [2.17, 0.05, 5.496], [8.631, 1.666, 6.449], [6.024, 8.531, 10.143], [4.606, 7.817, 10.619], [9.533, 9.768, 7.998], [2.33, 2.174, 14.412], [4.379, 6.017, 6.235], [0.862, 4.37, 13.768], [1.183, 1.844, 7.074], [1.491, 0.362, 10.418], [7.952, 5.546, 11.243], [8.892, 1.98, 12.244], [5.341, 3.475, 5.977], [5.664, 9.906, 9.316], [7.494, 5.794, 12.798], [3.704, 10.429, 7.751], [3.813, 7.754, 8.204], [3.176, 0.162, 12.359], [10.461, 6.062, 10.929], [9.352, 4.511, 7.642], [2.787, 3.875, 6.338], [1.902, 5.612, 13.712], [4.206, 8.718, 5.858], [1.23, 3.206, 14.885], [9.86, 9.964, 9.569], [2.208, 3.944, 16.019], [8.464, 2.221, 13.818], [7.619, 1.106, 11.686], [7.197, 1.58, 5.698], [6.988, 9.035, 11.336], [3.337, 4.269, 9.467], [6.492, 7.017, 13.298], [8.646, 0.603, 7.691], [4.187, 3.94, 10.829], [1.56, 3.396, 7.285], [2.054, 3.38, 8.831], [3.339, 7.333, 9.699], [3.316, 4.817, 13.221], [0.864, 7.359, 11.355], [2.727, 1.07, 11.133], [1.934, 7.941, 10.25], [7.62, 7.162, 7.997], [9.89, 1.242, 5.456], [4.726, 0.668, 8.781], [7.109, 10.229, 12.424], [2.367, 2.566, 11.726], [8.622, 8.436, 7.994], [0.114, 10.218, 10.966], [6.894, 7.307, 9.456], [3.919, 1.304, 10.015], [4.574, 2.574, 13.26], [9.582, 4.357, 9.238], [0.354, 4.46, 7.006], [0.11, 8.764, 11.734], [4.675, 0.869, 5.521], [4.265, 4.461, 6.69], [10.067, 0.832, 12.061], [3.661, 10.243, 6.126], [2.866, 5.783, 9.735], [8.454, 5.859, 7.413], [2.251, 6.336, 15.116], [5.608, 1.663, 7.858], [9.362, 3.39, 11.577], [6.298, 7.531, 7.11], [2.66, 7.287, 17.627], [6.633, 1.581, 23.542], [5.684, 8.499, 15.472], [5.195, 1.58, 22.016], [6.703, 1.584, 17.587], [10.45, 5.076, 22.012], [6.307, 10.329, 21.73], [9.078, 5.074, 23.48], [3.781, 6.836, 21.537], [10.445, 1.58, 22.013], [4.963, 4.816, 15.865], [5.192, 8.582, 22.022], [3.779, 10.333, 21.534], [7.78, 10.329, 23.114], [9.039, 3.32, 21.529], [3.893, 6.839, 19.268], [7.783, 6.828, 23.115], [7.784, 3.325, 23.112], [10.197, 1.563, 19.85], [2.841, 4.928, 18.649], [3.822, 8.585, 23.494], [1.546, 5.592, 17.111], [6.232, 2.475, 15.664], [9.033, 6.83, 21.53], [3.928, 10.094, 19.514], [9.066, 10.31, 19.263], [1.381, 8.58, 23.541], [10.13, 5.108, 20.019], [2.53, 6.83, 23.119], [9.401, 3.32, 19.317], [6.316, 3.328, 21.721], [7.535, 1.094, 19.303], [7.599, 10.431, 16.765], [4.118, 3.445, 19.282], [1.067, 3.328, 21.721], [6.639, 5.076, 23.542], [4.065, 3.01, 15.429], [5.538, 6.843, 17.802], [7.985, 7.546, 15.856], [2.532, 3.328, 23.116], [10.282, 5.39, 15.984], [3.887, 2.269, 17.354], [1.059, 6.83, 21.728], [5.121, 8.532, 19.806], [1.057, 10.331, 21.728], [9.171, 6.817, 19.362], [2.528, 10.331, 23.118], [9.074, 8.58, 23.485], [6.758, 4.443, 13.295], [6.536, 8.713, 17.296], [3.823, 1.58, 23.491], [3.788, 3.326, 21.533], [6.421, 5.076, 17.314], [6.308, 6.831, 21.731], [1.386, 5.077, 23.542], [10.444, 8.581, 22.014], [5.199, 5.077, 22.018], [7.956, 8.473, 18.798], [8.469, 2.715, 17.509], [10.314, 8.653, 19.915], [9.03, 10.331, 21.528], [4.989, 5.171, 19.934], [4.589, 1.529, 19.883], [6.634, 8.579, 23.544], [0.157, 6.974, 18.0], [0.208, 3.908, 17.932], [1.381, 1.583, 23.543], [8.06, 5.411, 18.463], [1.212, 8.711, 18.329], [10.298, 10.049, 17.682], [3.827, 5.079, 23.486], [9.073, 1.575, 23.487], [5.722, 10.419, 13.143], [8.874, 6.152, 13.588], [7.098, 8.279, 14.416], [8.885, 6.129, 15.302], [3.792, 0.548, 16.874], [9.282, 0.447, 15.351], [2.576, 8.548, 19.811], [5.924, 3.456, 18.32], [7.257, 3.341, 14.518], [4.297, 0.752, 13.512], [7.931, 4.591, 15.77], [8.035, 9.615, 13.682], [4.528, 6.685, 14.676], [4.154, 0.765, 15.244], [10.382, 2.588, 15.516], [5.219, 10.351, 17.76], [1.659, 6.8, 12.658], [2.626, 10.262, 17.882], [9.567, 3.798, 16.548]]}, "structure_after_r2SCAN": {"cell_angstrom": [10.5, 10.5, 29.0], "elements": "Si O O Si Si Si Si O O Si Si O Si O O O O O O Si O O Si O O O O Si O Si O Si O O O O O O Si O O O Si O Si O Si Si O Si O Si Si O O Si O O O O O O O Si O Si O O O O O O O O O Hf Hf Hf O O O Hf O Hf O Hf O Hf Hf Hf O O O Hf O O Hf Hf O O Hf Hf O O O Hf O O Hf O O Hf O O O O O Hf Hf O O Hf O O Hf O O Hf Hf O O O O O O O O O O O Hf O O O O O Al Al Al Ca O O Al Al O O Ca O O O O O Al", "tags": "0001100000110101011101100110010111110111010011111000110111100100101010101212122222122221221121121121212111221112112121221122122221112112112111221111111111111111111", "positions_angstrom": [[0.76, 0.581, 6.149], [4.452, 4.374, 8.315], [8.65, 3.185, 7.038], [3.775, 3.412, 12.236], [9.428, 4.803, 10.778], [4.683, 7.5, 6.848], [5.706, 1.906, 6.241], [0.191, 9.733, 6.855], [2.17, 0.05, 5.496], [8.631, 1.666, 6.449], [6.061, 8.532, 10.128], [4.647, 7.822, 10.621], [9.533, 9.768, 7.998], [2.612, 2.067, 14.357], [4.379, 6.017, 6.235], [1.114, 4.288, 13.716], [1.183, 1.844, 7.074], [1.602, 0.278, 10.419], [8.023, 5.493, 11.231], [9.048, 1.922, 12.219], [5.341, 3.475, 5.977], [5.678, 9.902, 9.306], [7.63, 5.718, 12.801], [3.704, 10.429, 7.751], [3.813, 7.754, 8.204], [3.296, 0.094, 12.357], [10.546, 6.003, 10.933], [9.352, 4.511, 7.642], [2.787, 3.875, 6.338], [2.124, 5.557, 13.646], [4.206, 8.718, 5.858], [1.52, 3.112, 14.803], [9.926, 9.953, 9.554], [2.504, 3.862, 15.925], [8.683, 2.141, 13.805], [7.771, 1.066, 11.66], [7.197, 1.58, 5.698], [7.088, 9.006, 11.28], [3.358, 4.244, 9.471], [6.647, 6.94, 13.316], [8.646, 0.603, 7.691], [4.275, 3.871, 10.774], [1.56, 3.396, 7.285], [2.054, 3.38, 8.831], [3.39, 7.313, 9.705], [3.529, 4.774, 13.162], [0.942, 7.3, 11.342], [2.808, 1.015, 11.158], [1.97, 7.912, 10.221], [7.62, 7.162, 7.997], [9.89, 1.242, 5.456], [4.726, 0.668, 8.781], [7.255, 10.181, 12.38], [2.484, 2.514, 11.758], [8.622, 8.436, 7.994], [0.213, 10.149, 10.94], [6.899, 7.279, 9.452], [3.964, 1.301, 10.026], [4.783, 2.519, 13.186], [9.582, 4.357, 9.238], [0.354, 4.46, 7.006], [0.176, 8.7, 11.718], [4.675, 0.869, 5.521], [4.265, 4.461, 6.69], [10.215, 0.776, 12.045], [3.661, 10.243, 6.126], [2.932, 5.76, 9.803], [8.454, 5.859, 7.413], [2.48, 6.278, 15.054], [5.608, 1.663, 7.858], [9.484, 3.347, 11.567], [6.298, 7.531, 7.11], [3.063, 7.182, 17.504], [7.079, 1.474, 23.443], [6.0, 8.486, 15.475], [5.641, 1.473, 21.917], [7.06, 1.483, 17.593], [10.896, 4.968, 21.913], [6.753, 10.222, 21.63], [9.524, 4.967, 23.381], [4.227, 6.728, 21.438], [10.891, 1.472, 21.914], [5.25, 4.728, 15.876], [5.638, 8.474, 21.923], [4.225, 10.226, 21.435], [8.226, 10.221, 23.015], [9.485, 3.213, 21.43], [4.282, 6.721, 19.162], [8.229, 6.721, 23.016], [8.23, 3.218, 23.013], [10.656, 1.447, 19.746], [3.21, 4.846, 18.575], [4.268, 8.478, 23.395], [1.877, 5.495, 17.04], [6.518, 2.388, 15.676], [9.479, 6.723, 21.431], [4.331, 9.979, 19.432], [9.483, 10.201, 19.151], [1.827, 8.473, 23.442], [10.536, 4.998, 19.921], [2.976, 6.723, 23.02], [9.822, 3.19, 19.235], [6.762, 3.221, 21.622], [7.974, 1.024, 19.276], [8.012, 10.348, 16.782], [4.472, 3.332, 19.209], [1.513, 3.22, 21.622], [7.085, 4.969, 23.443], [4.358, 2.938, 15.39], [5.902, 6.753, 17.716], [8.286, 7.482, 15.792], [2.978, 3.221, 23.016], [10.563, 5.322, 15.928], [4.179, 2.201, 17.318], [1.505, 6.723, 21.629], [5.544, 8.436, 19.695], [1.503, 10.224, 21.629], [9.574, 6.712, 19.278], [2.974, 10.224, 23.019], [9.52, 8.473, 23.386], [6.944, 4.353, 13.316], [6.922, 8.625, 17.259], [4.269, 1.473, 23.392], [4.234, 3.219, 21.434], [6.766, 4.962, 17.293], [6.754, 6.724, 21.632], [1.832, 4.97, 23.442], [10.89, 8.474, 21.915], [5.645, 4.97, 21.918], [8.372, 8.372, 18.738], [8.812, 2.648, 17.457], [10.745, 8.565, 19.817], [9.476, 10.224, 21.428], [5.389, 5.069, 19.823], [5.024, 1.42, 19.782], [7.08, 8.472, 23.445], [0.546, 6.881, 17.916], [0.572, 3.813, 17.829], [1.827, 1.476, 23.444], [8.428, 5.351, 18.375], [1.628, 8.605, 18.236], [10.707, 9.928, 17.568], [4.273, 4.972, 23.387], [9.519, 1.468, 23.388], [5.874, 10.385, 13.094], [9.041, 6.076, 13.538], [7.349, 8.202, 14.367], [9.159, 6.044, 15.247], [4.149, 0.483, 16.83], [9.601, 0.37, 15.277], [2.99, 8.416, 19.727], [6.288, 3.337, 18.29], [7.506, 3.261, 14.513], [4.449, 0.712, 13.464], [8.222, 4.504, 15.726], [8.213, 9.552, 13.603], [4.747, 6.68, 14.835], [4.436, 0.704, 15.2], [10.676, 2.501, 15.442], [5.598, 10.292, 17.689], [1.782, 6.747, 12.622], [3.011, 10.159, 17.824], [9.884, 3.721, 16.478]]}, "run_times": ["melt and quench of 2 cells with the learned potential PET-MAD, 64 runs (163 atoms): 1,989 to 5,285 s each on 4 vCPUs (AMD EPYC, Intel Xeon).", "r²SCAN relaxation, 127 runs (163 atoms): 100 to 832 s each on 16 vCPUs (AMD EPYC, Intel Xeon).", "HSE06 single point, 4 runs (163 atoms): 403 to 799 s each on 16 vCPUs (AMD EPYC, Intel Xeon)."]}